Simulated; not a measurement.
{"formula": "Sc4AuGaO", "space_group": "Cmcm", "property": "relaxed structure and formation energy", "method": {"name": "r²SCAN", "program": "our DFT code", "known_error": "On alloys and other crystals with few anions or none in our tests, it missed measured formation enthalpies by 0.05 eV per atom and volumes by 1.5% on average. Its competing phases and elements may have used any of our builds. Put on one zero, their energies agreed within 0.13 meV per atom in nine of ten, but about one magnetic run in fifty ended in another state."}, "notes": ["A learned potential took the relaxation's first steps, and DFT finished it. No distortion of lower symmetry was looked for, except any that an order of spins or orbitals brings, so the crystal may be unstable against one.", "The values with spin–orbit coupling rest on a further run, with no atom moved. All the others leave it out. In our tests on six compounds, our DFT code and VASP differed by 0.01 eV per atom on average in the coupling's effect on the formation energy.", "The hull is built from a list of measured and predicted phases of these elements, in the same method. Most of those were relaxed by a learned potential and then loosely by DFT, which in a few left the potential's cell as it was.", "In our tests the cohesive energies of 22 transition metals missed by 0.4 eV per atom on average, and a compound carries its elements' errors in proportion.", "A label such as Sc1 counts that element's sites, in the structure's order.", "Our list of phases has no other structure of this formula, so none was compared."], "caution": "Some of these results are doubtful; see the notes after them.", "structure": {"cell": {"a": 6.108, "b": 13.836, "c": 6.094}, "sites": [["Sc", "4c", 0, 0.0722, 0.25], ["Sc", "4c", 0, 0.4215, 0.25], ["Sc", "8d", 0.25, 0.25, 0], ["Au", "4c", 0, 0.8824, 0.25], ["Ga", "4c", 0, 0.6195, 0.25], ["O", "4c", 0, 0.2522, 0.25]], "relaxed_in": "r²SCAN", "before_relaxation": {"source": "a calculated one from the Alexandria database", "space_group": "Cmcm", "cell": {"a": 6.133, "b": 13.984, "c": 6.12}, "sites": [["Sc", "4c", 0, 0.073, 0.25], ["Sc", "4c", 0, 0.4216, 0.25], ["Sc", "8d", 0.25, 0.25, 0], ["Au", "4c", 0, 0.8833, 0.25], ["Ga", "4c", 0, 0.619, 0.25], ["O", "4c", 0, 0.2519, 0.25]]}}, "values": {"formation_energy_eV_per_atom": -1.392, "energy_above_hull_meV_per_atom": 80, "cohesive_energy_eV_per_atom": 4.99, "band_gap_eV": 0.0, "states_at_fermi_level_per_eV_per_atom": 0.28, "unenhanced_sommerfeld_coefficient_mJ_per_K2_per_mol_of_atoms": 0.65, "density_g_per_cm3": 5.96, "volume_Å3_per_atom": 18.4, "magnetic_order": "none", "formation_energy_with_spin_orbit_eV_per_atom": -1.41, "band_gap_with_spin_orbit_eV": 0.0, "states_at_fermi_level_with_spin_orbit_per_eV_per_atom": 0.3, "dimensions_of_bonding": 3, "is_polar": false, "nearest_neighbours_Å": {"Sc–O": 2.16, "Sc–Au": 2.63, "Sc–Ga": 2.74}, "neighbours": {"Sc1": "1 O at 2.49 Å, 3 Au (1 at 2.63 and 2 at 3.11 Å), 2 Ga at 3.12 Å and 8 Sc (4 at 3.27, 2 at 3.64 and 2 at 3.70 Å)", "Sc2": "1 O at 2.34 Å, 3 Ga (1 at 2.74 and 2 at 3.10 Å), 2 Au at 3.10 Å and 8 Sc (4 at 3.21, 2 at 3.70 and 2 at 3.74 Å)", "Sc3": "2 O at 2.16 Å (180° apart), 2 Ga at 2.81 Å, 2 Au at 2.83 Å and 8 Sc (4 at 3.05, 2 at 3.21 and 2 at 3.27 Å)", "Au": "9 Sc at 2.63 to 3.11 Å", "Ga": "9 Sc at 2.74 to 3.12 Å", "O": "6 Sc (4 at 2.16, 1 at 2.34 and 1 at 2.49 Å) [OSc₆ octahedron, uneven bonds]"}, "shortest_distances_of_other_pairs_Å": {"Au–Ga": 3.64}, "lowest_mixture_of_other_formulas": [{"formula": "Sc3AuO", "space_group": "I4/mcm", "share_of_atoms": 0.714, "formation_energy_eV_per_atom": -1.787, "structure_is_from": "OQMD"}, {"formula": "ScGa", "space_group": "Cmcm", "share_of_atoms": 0.286, "formation_energy_eV_per_atom": -0.683, "structure_is_from": "the Materials Project"}], "energy_above_that_mixture_meV_per_atom": 80}, "notes_on_the_results": {"notes": ["The states at the Fermi level are averaged over about 0.1 eV. Its bands overlap so little that this average may be what gives it most of them, so they and the Sommerfeld coefficient are only rough.", "The formation energy is relative to hcp Sc (ferromagnetic in r²SCAN, unlike the real metal; the moments lower that metal by about 40 meV per Sc atom), fcc Au, α-Ga and O₂ molecules.", "No lower state came from starting with parallel spins.", "It has no gap, as the valence and conduction bands overlap, by at least 0.17 eV.", "With spin–orbit coupling it has no gap, as the valence and conduction bands overlap by at least 0.13 eV. Without it there is none, as they overlap by at least 0.17 eV. The two overlaps come from different k-points, so a change in them needn't all be the coupling's."]}, "run_times": {"relaxation_and_ground_state": ["The learned potential PET-MAD, first guess at the structure, which DFT may not use (14 atoms): 13 s on 4 vCPUs (AMD EPYC).", "Our DFT code, r²SCAN single point, 4 runs (14 atoms): from 17 s (128 k-points, light settings) to 40 s (36 k-points, spin-polarised) on 4 vCPUs (Intel Xeon), summing to 2.1 min.", "Our DFT code, r²SCAN single point (14 atoms, 420 k-points): 25 s on 16 vCPUs (Intel Xeon).", "Our DFT code, r²SCAN relaxation (14 atoms, 144 k-points, 6 steps): 23 s on 16 vCPUs (Intel Xeon).", "Our DFT code, r²SCAN single point with band energies, 3 runs (14 atoms, 200 k-points): from 22 s (bands at 42 k-points) to 43 s (bands at 502 k-points) on 16 vCPUs (Intel Xeon), summing to 90 s.", "Our DFT code, r²SCAN single point with band energies (14 atoms, 200 k-points, bands at 17 k-points): 34 s on 4 vCPUs (Intel Xeon).", "Our DFT code, r²SCAN single point with density of states (14 atoms, 90 k-points, 720-point k-mesh for the density of states): 19 s on 16 vCPUs (Intel Xeon).", "Our DFT code, r²SCAN+SOC single point with density of states (14 atoms, 90 k-points, 720-point k-mesh for the density of states): 3.7 min on 16 vCPUs (Intel Xeon).", "Our DFT code, r²SCAN+SOC single point with band energies (14 atoms, 90 k-points, bands at 12 k-points): 21 s on 16 vCPUs (Intel Xeon).", "Together these used 2.0 vCPU-hours."]}}